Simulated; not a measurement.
{"material": "amorphous SiO₂/largely crystalline HfO₂ with an oxide layer of 50% Ta and 50% Y", "family": "dipole layers between amorphous silica and largely crystalline hafnia", "design": {"dopant": "Y", "codopant": "Ta", "share": 50}, "added_cations_1e14_per_cm2": {"Ta": 3.63, "Y": 3.63}, "method": "Learned potentials made this structure. NEP89 quenched the two films, and PET-MAD relaxed them, and then, with every mass set to 25 u, melted the middle of the stack at 5000 K, held it at 3200 K for 4.5 ps, cooled it to 1400 K in 9 ps and then to 100 K, and relaxed it. r²SCAN at 500 eV (PAW, Γ point, dipole correction) then relaxed it for up to 12 steps, towards 0.12 eV/Å. Atoms tagged 0 stayed where the potentials put them, and those tagged 2 moved as one body. The undoped stacks' and crystalline oxides' values were calculated beforehand in the DFT code, with the same PAW files. A threshold shift is the vacuum step of a blank, which is the same stack with a layer of HfO₂, less this stack's.", "check_against_measurements": "This method missed its check: for six elements, differences between mean shifts were 0.32 V off, where 0.25 was allowed and predicting no change gives 0.44. That supports a large change's direction, and not its size. The other quantities are unchecked. Measured with Y alone, in other stacks: −0.14 V for 0.1 nm of its oxide, and −0.22 V for 0.7 nm (Zheng et al., IEEE Transactions on Electron Devices, 2022).", "limits": "There is no silicon channel, gate metal or fixed charge, and the layer was put at the interface by hand. The potentials have no explicit long-range electrostatics. PET-MAD's energies favour large dipoles more than r²SCAN's do, so it probably exaggerates differences between layers. The slab's free faces can set its gap. The melt's height is fixed by an assumed volume for each oxide, which the added thickness mostly repeats.", "note": "This is one small glass. Its step scatters from glass to glass by 0.6 to 1.2 V, depending on the layer, so only the mean of many is a prediction. A state's shares are as the DFT code divides it among the atoms, and another division would give other shares.", "zero_of_the_shifts": "The blank only adds HfO₂ to HfO₂, which should shift nothing, yet its vacuum step lies 0.26 ± 0.05 V from that of the stack with no layer, for an unknown cause. So the zero of these shifts is unsure by about that much, and those from the blank were mostly more negative than the measured ones. This layer's mean shift is negative from the blank and positive from the stack with no layer, so the calculation doesn't show which way it moves a threshold.", "threshold_shift_of_all_cells_V": {"mean": -0.255, "standard_error": 0.076, "cells": 125, "mean_from_the_stack_with_no_layer": 0.014}, "r2SCAN": {"vacuum_step_hafnia_less_silica_eV": -1.028, "slab_gap_eV": 3.906, "highest_filled_state_shares": {"O": 0.95, "Si": 0.0, "Hf": 0.05, "Ta": 0.0, "Y": 0.0}, "lowest_empty_state_shares": {"O": 0.36, "Si": 0.02, "Hf": 0.01, "Ta": 0.57, "Y": 0.05}, "threshold_shift_V": -0.542, "largest_force_left_eV_per_angstrom": 0.106, "dopants": {"Ta": {"effective_coordination_number": 4.67, "oxygen_bond_angstrom": 1.906, "share_of_its_oxygens_on_Si": 0.28, "share_of_its_oxygens_on_Hf": 0.44}, "Y": {"effective_coordination_number": 5.51, "oxygen_bond_angstrom": 2.264, "share_of_its_oxygens_on_Si": 0.24, "share_of_its_oxygens_on_Hf": 0.53}}, "Si_O_Si_bridges": 44, "oxygens_on_one_Si": 8, "O_O_bonds": 0}, "structure_from_the_learned_potentials": {"cell_angstrom": [10.5, 10.5, 30.0], "elements": "O Si Si O O Si Si O O Si O O O O O O Si Si O O O O O Si O O O O O Si O O Si Si Si O O O O O Si O Si O O Si O Si O O O O O O Si Si Si O Si O Si O O O O O Si Si Si O O O O O O O Hf O O Hf Hf O Hf O Hf O O Hf O O O Hf O O Hf O Hf O O Hf O O O O Hf O O O Hf Hf O O O Hf O Hf O Hf O O O Hf O Hf O Hf O O O Hf O O Hf O O Hf O Hf O O O Hf O O Ta Ta O O O O O O O O Ta O O O O O Y Y O O O Y Y Ta", "tags": "011101101001001000001100111100000101100011010011010001100011010011011000122121121211212112122221111211222212211222212111211221121211122122112122111111111111111111111111", "positions_angstrom": [[3.617, 1.126, 7.575], [0.347, 3.343, 12.866], [8.4, 1.41, 12.126], [8.403, 1.188, 10.526], [2.63, 7.328, 5.749], [7.031, 5.865, 11.893], [2.902, 2.288, 11.673], [6.095, 4.151, 5.986], [9.808, 7.415, 13.209], [1.507, 3.139, 6.371], [9.418, 0.23, 6.202], [1.849, 8.473, 10.028], [2.141, 4.634, 6.132], [0.182, 6.115, 6.194], [6.19, 2.859, 10.296], [10.441, 2.784, 6.039], [6.279, 2.517, 6.176], [1.749, 6.162, 6.525], [7.219, 9.412, 7.054], [8.988, 1.961, 8.125], [2.656, 1.146, 12.815], [8.849, 10.473, 12.815], [2.459, 2.173, 5.475], [8.832, 9.543, 7.155], [7.067, 9.082, 14.844], [4.767, 8.368, 11.448], [9.756, 8.374, 10.511], [0.934, 9.421, 12.167], [9.32, 8.074, 6.759], [2.61, 7.685, 8.844], [4.846, 8.746, 6.516], [6.202, 2.205, 7.775], [6.778, 5.261, 6.976], [0.515, 6.346, 12.751], [9.443, 6.507, 7.13], [0.075, 4.866, 13.252], [6.848, 1.803, 12.514], [1.699, 2.822, 7.966], [9.465, 6.393, 8.762], [7.808, 2.2, 5.724], [0.599, 9.33, 10.577], [5.901, 6.181, 10.776], [3.26, 8.761, 6.292], [0.497, 6.236, 11.114], [5.09, 1.649, 5.459], [9.194, 1.832, 6.501], [2.962, 1.732, 10.148], [1.818, 1.267, 14.203], [9.324, 9.931, 8.654], [6.663, 4.351, 12.439], [3.969, 6.852, 9.158], [2.619, 8.9, 7.77], [6.53, 4.688, 8.476], [0.353, 0.414, 10.115], [5.951, 3.013, 11.86], [3.077, 2.262, 8.602], [6.088, 8.315, 7.422], [6.265, 6.781, 6.931], [9.649, 6.751, 10.33], [1.59, 3.262, 11.79], [3.602, 1.123, 5.944], [4.347, 2.947, 12.114], [8.343, 5.433, 6.632], [1.749, 6.509, 8.132], [8.439, 6.008, 11.111], [8.351, 10.087, 17.317], [5.746, 3.326, 8.853], [9.43, 0.875, 9.331], [5.143, 7.484, 10.166], [5.972, 8.356, 9.054], [3.092, 10.142, 5.442], [4.138, 3.494, 8.702], [4.259, 2.842, 20.271], [0.268, 7.914, 22.535], [0.317, 9.665, 24.49], [6.414, 0.937, 18.961], [1.683, 9.663, 23.015], [5.567, 0.596, 16.187], [4.661, 5.01, 18.387], [6.932, 2.656, 23.033], [0.157, 7.647, 20.491], [5.52, 0.911, 22.545], [7.857, 2.522, 19.151], [1.394, 2.605, 20.921], [9.523, 4.407, 24.125], [4.167, 6.074, 20.616], [8.376, 9.661, 24.555], [0.454, 4.362, 20.3], [9.237, 8.604, 19.482], [8.043, 4.406, 22.746], [9.778, 2.93, 19.515], [6.932, 6.157, 23.033], [3.118, 9.661, 24.549], [8.377, 6.16, 24.555], [1.682, 2.662, 23.012], [4.033, 9.819, 20.599], [5.24, 7.888, 20.449], [5.464, 3.949, 15.646], [7.735, 2.484, 17.16], [6.935, 9.658, 23.028], [6.588, 9.593, 20.976], [1.262, 9.615, 20.867], [5.562, 2.656, 24.505], [5.516, 4.406, 22.547], [1.682, 6.163, 23.014], [2.798, 7.913, 22.731], [9.54, 5.961, 20.028], [8.046, 7.908, 22.741], [9.522, 7.909, 24.125], [5.468, 4.476, 20.329], [6.708, 6.295, 20.82], [5.517, 7.902, 22.546], [8.376, 2.656, 24.558], [9.524, 0.91, 24.124], [5.562, 6.155, 24.506], [2.594, 9.52, 19.157], [0.266, 4.412, 22.533], [5.072, 1.099, 20.459], [9.119, 7.025, 17.329], [8.016, 1.462, 14.775], [0.319, 2.662, 24.49], [7.372, 3.307, 15.457], [6.73, 2.68, 20.903], [4.265, 4.41, 24.127], [5.561, 9.659, 24.496], [2.887, 6.086, 18.972], [1.526, 6.155, 20.901], [2.8, 0.911, 22.729], [8.48, 4.782, 15.15], [4.265, 7.909, 24.127], [3.073, 6.137, 16.868], [3.999, 9.342, 14.909], [0.241, 1.051, 20.313], [2.796, 4.415, 22.731], [0.318, 6.16, 24.491], [7.611, 9.793, 19.296], [0.271, 0.916, 22.533], [4.266, 0.909, 24.125], [3.762, 0.452, 18.226], [8.796, 0.748, 20.047], [8.049, 0.909, 22.738], [7.889, 6.402, 18.801], [3.119, 2.662, 24.542], [3.119, 6.164, 24.546], [10.152, 9.329, 13.546], [7.32, 0.123, 15.843], [0.928, 10.452, 14.482], [1.602, 4.611, 18.792], [6.617, 8.031, 18.894], [2.797, 1.47, 15.492], [2.298, 9.268, 16.859], [1.311, 7.778, 18.832], [7.198, 4.47, 19.036], [0.858, 2.557, 14.185], [3.672, 0.081, 16.367], [1.802, 6.876, 13.525], [4.67, 6.703, 14.936], [0.872, 0.199, 18.631], [9.469, 2.6, 12.411], [9.814, 8.731, 15.332], [5.398, 8.273, 13.504], [10.357, 8.944, 17.45], [7.006, 6.823, 13.189], [6.644, 6.273, 16.868], [3.88, 7.954, 18.891], [2.68, 7.577, 15.339], [8.288, 6.897, 15.269], [4.971, 5.539, 16.497]]}, "structure_after_r2SCAN": {"cell_angstrom": [10.5, 10.5, 30.0], "elements": "O Si Si O O Si Si O O Si O O O O O O Si Si O O O O O Si O O O O O Si O O Si Si Si O O O O O Si O Si O O Si O Si O O O O O O Si Si Si O Si O Si O O O O O Si Si Si O O O O O O O Hf O O Hf Hf O Hf O Hf O O Hf O O O Hf O O Hf O Hf O O Hf O O O O Hf O O O Hf Hf O O O Hf O Hf O Hf O O O Hf O Hf O Hf O O O Hf O O Hf O O Hf O Hf O O O Hf O O Ta Ta O O O O O O O O Ta O O O O O Y Y O O O Y Y Ta", "tags": "011101101001001000001100111100000101100011010011010001100011010011011000122121121211212112122221111211222212211222212111211221121211122122112122111111111111111111111111", "positions_angstrom": [[3.617, 1.126, 7.575], [0.319, 3.336, 12.854], [8.375, 1.391, 12.124], [8.395, 1.158, 10.525], [2.63, 7.328, 5.749], [7.005, 5.858, 11.904], [2.875, 2.278, 11.67], [6.095, 4.151, 5.986], [9.752, 7.397, 13.2], [1.507, 3.139, 6.371], [9.418, 0.23, 6.202], [1.836, 8.468, 10.029], [2.141, 4.634, 6.132], [0.182, 6.115, 6.194], [6.179, 2.85, 10.292], [10.441, 2.784, 6.039], [6.279, 2.517, 6.176], [1.749, 6.162, 6.525], [7.219, 9.412, 7.054], [8.988, 1.961, 8.125], [2.611, 1.137, 12.81], [8.804, 10.475, 12.856], [2.459, 2.173, 5.475], [8.832, 9.543, 7.155], [7.003, 9.046, 14.876], [4.76, 8.359, 11.457], [9.733, 8.372, 10.501], [0.88, 9.396, 12.184], [9.32, 8.074, 6.759], [2.61, 7.685, 8.844], [4.846, 8.746, 6.516], [6.202, 2.205, 7.775], [6.778, 5.261, 6.976], [0.46, 6.336, 12.754], [9.443, 6.507, 7.13], [0.006, 4.854, 13.227], [6.825, 1.779, 12.492], [1.699, 2.822, 7.966], [9.465, 6.393, 8.762], [7.808, 2.2, 5.724], [0.582, 9.318, 10.588], [5.893, 6.179, 10.769], [3.26, 8.761, 6.292], [0.475, 6.235, 11.115], [5.09, 1.649, 5.459], [9.194, 1.832, 6.501], [2.946, 1.726, 10.142], [1.772, 1.266, 14.2], [9.324, 9.931, 8.654], [6.638, 4.338, 12.422], [3.969, 6.852, 9.158], [2.619, 8.9, 7.77], [6.53, 4.688, 8.476], [0.35, 0.408, 10.12], [5.931, 2.995, 11.855], [3.077, 2.262, 8.602], [6.088, 8.315, 7.422], [6.265, 6.781, 6.931], [9.628, 6.748, 10.333], [1.566, 3.259, 11.781], [3.602, 1.123, 5.944], [4.325, 2.927, 12.11], [8.343, 5.433, 6.632], [1.749, 6.509, 8.132], [8.416, 6.018, 11.123], [8.234, 10.061, 17.382], [5.746, 3.326, 8.853], [9.43, 0.871, 9.335], [5.14, 7.486, 10.169], [5.972, 8.356, 9.054], [3.092, 10.142, 5.442], [4.138, 3.494, 8.702], [4.162, 2.882, 20.353], [0.122, 7.972, 22.646], [0.17, 9.723, 24.601], [6.311, 0.983, 19.059], [1.536, 9.721, 23.126], [5.479, 0.514, 16.303], [4.562, 5.06, 18.485], [6.785, 2.714, 23.144], [0.04, 7.7, 20.597], [5.374, 0.969, 22.656], [7.756, 2.566, 19.277], [1.281, 2.659, 21.03], [9.377, 4.465, 24.236], [4.05, 6.115, 20.709], [8.229, 9.719, 24.666], [0.351, 4.412, 20.406], [9.092, 8.598, 19.57], [7.896, 4.464, 22.858], [9.662, 2.978, 19.656], [6.785, 6.215, 23.144], [2.972, 9.719, 24.66], [8.231, 6.219, 24.666], [1.536, 2.72, 23.123], [3.898, 9.888, 20.698], [5.119, 7.938, 20.558], [5.394, 3.942, 15.782], [7.71, 2.506, 17.286], [6.788, 9.716, 23.14], [6.459, 9.66, 21.069], [1.132, 9.669, 20.973], [5.415, 2.715, 24.617], [5.37, 4.464, 22.658], [1.535, 6.221, 23.126], [2.651, 7.972, 22.842], [9.432, 6.003, 20.137], [7.9, 7.966, 22.853], [9.375, 7.967, 24.236], [5.352, 4.518, 20.429], [6.585, 6.353, 20.931], [5.371, 7.96, 22.657], [8.23, 2.714, 24.67], [9.377, 0.968, 24.235], [5.416, 6.213, 24.617], [2.478, 9.578, 19.25], [0.12, 4.47, 22.645], [4.98, 1.142, 20.572], [9.016, 7.035, 17.421], [7.848, 1.474, 14.851], [0.172, 2.72, 24.602], [7.301, 3.308, 15.597], [6.612, 2.723, 21.015], [4.118, 4.468, 24.238], [5.415, 9.717, 24.607], [2.776, 6.138, 19.059], [1.405, 6.217, 21.008], [2.654, 0.969, 22.84], [8.425, 4.766, 15.234], [4.118, 7.968, 24.238], [2.995, 6.194, 16.962], [3.916, 9.295, 14.974], [0.129, 1.101, 20.42], [2.65, 4.473, 22.842], [0.171, 6.219, 24.603], [7.493, 9.832, 19.384], [0.124, 0.974, 22.644], [4.12, 0.967, 24.237], [3.636, 0.462, 18.27], [8.692, 0.773, 20.137], [7.902, 0.967, 22.85], [7.787, 6.457, 18.924], [2.973, 2.72, 24.653], [2.973, 6.222, 24.658], [10.102, 9.303, 13.572], [7.215, 0.082, 15.893], [0.857, 10.467, 14.476], [1.477, 4.678, 18.882], [6.486, 8.073, 18.997], [2.753, 1.438, 15.487], [2.166, 9.264, 16.904], [1.192, 7.83, 18.934], [7.103, 4.518, 19.156], [0.844, 2.578, 14.183], [3.559, 0.046, 16.425], [1.745, 6.857, 13.54], [4.57, 6.661, 14.994], [0.742, 0.228, 18.732], [9.451, 2.573, 12.405], [9.828, 8.66, 15.366], [5.314, 8.214, 13.541], [10.255, 8.958, 17.528], [6.944, 6.794, 13.216], [6.543, 6.304, 16.958], [3.758, 8.008, 19.005], [2.573, 7.557, 15.384], [8.22, 6.866, 15.363], [4.883, 5.55, 16.591]]}, "run_times": ["melt and quench of 2 cells with the learned potential PET-MAD, 64 runs (168 atoms): 2,266 to 6,217 s each on 4 vCPUs (AMD EPYC, Intel Xeon).", "r²SCAN relaxation, 128 runs (168 atoms): 132 to 744 s each on 16 vCPUs (AMD EPYC, Intel Xeon).", "HSE06 single point, 4 runs (168 atoms): 416 to 631 s each on 16 vCPUs (AMD EPYC)."]}